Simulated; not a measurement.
{"formula": "CaIn2O4", "space_group": "Fd-3m", "property": "surface energy and band edges", "of": {"face": "(1 1 0)", "terminations": ["half a plane of O, with In at 0.18 Å beneath it as cut", "half a plane of O, with CaInO2 at 1.46 Å beneath it as cut"]}, "method": {"name": "r²SCAN on a slab", "program": "dft"}, "notes": ["The cut leaves half of one plane on each side, and a face that ends in a whole plane can have very different values.", "The cut breaks 11.5 In–O (2.20 Å) and 4.9 Ca–O (2.23 Å) bonds per nm², for the two new faces together.", "The slab's two sides differ, so its energy and stress are their means, and any pair of numbers is in the order of the terminations.", "The slab is bare and stoichiometric. A learned potential (PET-OMat) chose its cut.", "The remaining notes are on the crystal's structure and ground state.", "The gap in r²SCAN is typically 20 to 30% too narrow, by our tests."], "caution": "Some of these results are doubtful; see the notes after them.", "values": {"mean_surface_energy_J_per_m2": null, "ionisation_energy_eV": null, "electron_affinity_eV": null}, "structure": {"origin_choice": 2, "cell": {"a": 9.28}, "sites": [["Ca", "8a", 0.125, 0.125, 0.125], ["In", "16d", 0.5, 0.5, 0.5], ["O", "32e", 0.264, 0.264, 0.264]], "relaxed_in": "r²SCAN", "starting_structure": "a calculated one from the Materials Project", "slab": {"atoms": 84, "thickness_A": 19.7, "surface_cell": {"a": 6.56, "b": 9.28, "gamma": 90.0}}}, "ground_state": {"method": "r²SCAN", "program": "dft", "energy_above_hull_meV_per_atom": 16, "magnetic_order": "none"}, "notes_on_the_results": {"notes": ["As cut, the slab has an electric field inside, from a polar cut or from charge that passes between its sides, and it wasn't relaxed. Another termination of this face needn't have one. Such a field tilts a slab's levels, and makes its energy depend on its thickness. So its figures are unreliable, and none is given as a value.", "The remaining notes are on the crystal's structure and ground state.", "The crystal lies 16 meV per atom above another structure of this formula, one built by analogy with a form of SrIn₂O₄, in space group Pnma."], "on_the_method": {"known_error": "None applies, since it gives no value."}}, "run_times": {"this_property": ["The learned potential PET-OMat, first guess at the structure, which DFT may not use (14 atoms): 10 s on 4 vCPUs (Intel Xeon).", "The learned potential PET-OMat, screening and relaxations of candidate slabs, 4 runs (at most 128 atoms): from 76 s (1 face) to 11 min (7 faces) on 16 vCPUs (AMD EPYC), summing to 22 min.", "r²SCAN single point, 18 runs: from 16 s (84 atoms, 2 k-points, cell with vacuum) to 6.4 min (112 atoms, 30 k-points, cell with vacuum) on 16 vCPUs (AMD EPYC), summing to 37 min.", "r²SCAN single point, 5 runs (14 atoms): from 10 s (72 k-points) to 2.5 min (1,080 k-points) on 4 vCPUs (AMD EPYC), summing to 5.5 min.", "r²SCAN single point, 2 runs (28 atoms): 12 s (54 k-points) and 13 s (48 k-points) on 4 vCPUs.", "r²SCAN single point (84 atoms, 8 k-points, cell with vacuum): 4 s on one H100 GPU.", "r²SCAN single point, 3 runs: from 55 s (112 atoms, 9 k-points, cell with vacuum) to 59 s (28 atoms, 117 k-points) on 16 vCPUs, summing to 2.8 min.", "r²SCAN relaxation in a fixed cell, 2 runs (cell with vacuum): 61 s (84 atoms, 6 k-points, 4 steps) and 2.1 min (112 atoms, 4 k-points, 6 steps) on 16 vCPUs.", "r²SCAN relaxation in a fixed cell (84 atoms, 4 k-points, cell with vacuum, 5 steps): 98 s on 4 vCPUs (AMD EPYC 9R45).", "r²SCAN relaxation in a fixed cell, 3 runs (cell with vacuum): from 84 s (140 atoms, 4 k-points, 5 steps) to 2.7 min (168 atoms, 4 k-points, 6 steps) on 16 vCPUs (AMD EPYC), summing to 6.1 min.", "r²SCAN single point with band energies, 3 runs (cell with vacuum): from 3.9 min (140 atoms, 9 k-points, bands at 12 k-points) to 5.9 min (168 atoms, 9 k-points, bands at 14 k-points) on 16 vCPUs (AMD EPYC), summing to 15 min.", "r²SCAN single point with band energies (14 atoms, 4×4×4 k-mesh, bands at 1 k-point): 8 s on 4 vCPUs (AMD EPYC).", "HSE06 single point with band energies (14 atoms, 4×4×4 k-mesh, bands at 1 k-point): 23 s on 16 vCPUs (Intel Xeon).", "HSE06 single point, 3 runs (cell with vacuum): from 82 s (84 atoms, 2 k-points) to 6.6 min (112 atoms, 4 k-points) on 16 vCPUs (AMD EPYC), summing to 10 min.", "Together these used 26 vCPU-hours and 4 s of an H100.", "These runs were for 8 cuts of its faces together."]}}